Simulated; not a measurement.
{"material": "amorphous SiO₂/largely crystalline HfO₂ with an oxide layer of 75% Ba and 25% Nb", "family": "dipole layers between amorphous silica and largely crystalline hafnia", "design": {"dopant": "Nb", "codopant": "Ba", "share": 75}, "added_cations_1e14_per_cm2": {"Ba": 5.44, "Nb": 1.81}, "method": "Learned potentials made this structure. NEP89 quenched the two films, and PET-MAD relaxed them, and then, with every mass set to 25 u, melted the middle of the stack at 5000 K, held it at 3200 K for 4.5 ps, cooled it to 1400 K in 9 ps and then to 100 K, and relaxed it. r²SCAN at 500 eV (PAW, Γ point, dipole correction) then relaxed it for up to 12 steps, towards 0.12 eV/Å. Atoms tagged 0 stayed where the potentials put them, and those tagged 2 moved as one body. The undoped stacks' and crystalline oxides' values were calculated beforehand in the DFT code, with the same PAW files. A threshold shift is the vacuum step of a blank, which is the same stack with a layer of HfO₂, less this stack's.", "check_against_measurements": "This method missed its check: for six elements, differences between mean shifts were 0.32 V off, where 0.25 was allowed and predicting no change gives 0.44. That supports a large change's direction, and not its size. The other quantities are unchecked. No measured shift was compared for Ba. No measured shift was compared for Nb.", "limits": "There is no silicon channel, gate metal or fixed charge, and the layer was put at the interface by hand. The potentials have no explicit long-range electrostatics. PET-MAD's energies favour large dipoles more than r²SCAN's do, so it probably exaggerates differences between layers. The slab's free faces can set its gap. The melt's height is fixed by an assumed volume for each oxide, which the added thickness mostly repeats.", "note": "This is one small glass. Its step scatters from glass to glass by 0.6 to 1.2 V, depending on the layer, so only the mean of many is a prediction. A state's shares are as the DFT code divides it among the atoms, and another division would give other shares.", "zero_of_the_shifts": "The blank only adds HfO₂ to HfO₂, which should shift nothing, yet its vacuum step lies 0.26 ± 0.05 V from that of the stack with no layer, for an unknown cause. So the zero of these shifts is unsure by about that much, and those from the blank were mostly more negative than the measured ones.", "threshold_shift_of_all_cells_V": {"mean": -1.18, "standard_error": 0.075, "cells": 127, "mean_from_the_stack_with_no_layer": -0.92}, "r2SCAN": {"vacuum_step_hafnia_less_silica_eV": -0.151, "slab_gap_eV": 3.425, "highest_filled_state_shares": {"Si": 0.0, "O": 0.94, "Hf": 0.05, "Ba": 0.01, "Nb": 0.0}, "lowest_empty_state_shares": {"Si": 0.03, "O": 0.32, "Hf": 0.0, "Ba": 0.01, "Nb": 0.64}, "threshold_shift_V": -1.116, "largest_force_left_eV_per_angstrom": 0.08, "dopants": {"Ba": {"effective_coordination_number": 5.56, "oxygen_bond_angstrom": 2.718, "share_of_its_oxygens_on_Si": 0.63, "share_of_its_oxygens_on_Hf": 0.47}, "Nb": {"effective_coordination_number": 4.37, "oxygen_bond_angstrom": 1.9, "share_of_its_oxygens_on_Si": 0.55, "share_of_its_oxygens_on_Hf": 0.36}}, "Si_O_Si_bridges": 40, "oxygens_on_one_Si": 16, "O_O_bonds": 0}, "structure_from_the_learned_potentials": {"cell_angstrom": [10.5, 10.5, 30.0], "elements": "Si O Si O O O O O O Si O O Si O O O Si O O O Si O O O Si O O O O O Si O Si Si Si Si Si Si O O O O O Si Si O O O Si O O Si O Si Si O O Si O Si O O O O Si O O O O O Si O O O O Hf O O O O Hf O O Hf O Hf Hf O O O O O Hf O Hf O Hf O Hf Hf Hf O Hf O Hf O Hf O Hf O O Hf O O Hf O Hf O O O O O O Hf Hf Hf Hf O O O O Hf O O O O O O O O O Hf O O O O O Ba Ba Ba Ba O O Nb O O O O Ba O Nb O Ba", "tags": "1101011001111011100000001111101011110001110010010010100110011011100100011222211212221212111121121112121222112221121122111211122112222222111122121111111111111111111", "positions_angstrom": [[7.49, 4.926, 16.763], [5.773, 5.267, 11.89], [9.562, 9.841, 6.683], [6.249, 7.803, 12.539], [8.583, 8.67, 6.075], [9.482, 0.89, 12.638], [7.131, 8.866, 17.356], [3.155, 3.699, 8.238], [9.185, 4.072, 5.978], [5.713, 8.866, 13.626], [2.74, 9.698, 10.798], [0.112, 7.933, 11.712], [8.298, 7.773, 9.654], [2.905, 9.26, 7.971], [4.508, 8.108, 9.686], [5.574, 3.454, 9.954], [3.033, 8.588, 9.527], [1.441, 1.63, 7.674], [7.373, 2.01, 6.158], [2.531, 6.176, 7.688], [7.741, 3.559, 6.609], [5.068, 5.57, 7.968], [2.299, 7.861, 5.747], [6.284, 1.317, 8.429], [2.948, 10.096, 12.423], [1.326, 2.895, 9.973], [9.744, 7.093, 9.36], [1.494, 3.44, 12.536], [2.883, 1.204, 12.256], [8.574, 0.166, 7.7], [6.877, 6.42, 11.962], [7.752, 3.458, 8.265], [6.933, 0.802, 14.785], [6.828, 2.639, 9.362], [4.735, 4.358, 11.049], [2.874, 2.658, 13.034], [7.122, 0.737, 7.173], [2.515, 6.272, 6.07], [0.587, 4.054, 7.694], [5.65, 0.756, 15.833], [8.12, 5.992, 12.895], [3.7, 5.26, 10.153], [2.121, 0.061, 5.77], [1.067, 1.28, 6.105], [8.602, 5.141, 14.201], [4.037, 5.784, 5.594], [10.129, 0.573, 5.77], [1.757, 7.611, 9.702], [3.575, 5.255, 8.522], [0.416, 9.106, 7.195], [4.032, 3.47, 12.174], [7.108, 8.424, 6.774], [7.435, 6.469, 17.312], [5.492, 5.781, 6.407], [1.964, 9.177, 6.645], [8.391, 9.205, 10.358], [6.949, 9.89, 13.888], [1.657, 3.068, 8.41], [7.347, 8.009, 8.333], [0.708, 3.854, 11.19], [7.409, 6.705, 10.487], [6.373, 9.893, 6.614], [4.519, 9.688, 12.855], [0.773, 5.421, 10.818], [0.467, 6.993, 10.482], [0.985, 2.749, 5.396], [1.237, 5.369, 5.522], [7.555, 1.975, 10.655], [6.233, 7.219, 6.141], [6.572, 4.59, 6.081], [0.334, 4.105, 6.093], [9.782, 6.055, 14.863], [9.362, 3.551, 19.362], [2.289, 8.285, 22.784], [0.526, 3.352, 24.599], [4.037, 7.171, 23.07], [5.783, 5.765, 22.585], [2.015, 9.411, 19.218], [5.933, 1.721, 18.817], [7.542, 0.545, 24.536], [5.54, 0.458, 20.423], [4.034, 3.356, 24.597], [0.532, 0.542, 24.542], [4.031, 1.92, 23.072], [9.576, 6.407, 18.843], [0.538, 7.168, 23.077], [9.589, 5.184, 20.512], [7.529, 3.354, 24.595], [7.221, 9.682, 20.074], [5.026, 10.0, 18.586], [0.563, 6.912, 20.932], [7.573, 6.998, 20.863], [9.28, 4.504, 24.172], [4.994, 5.753, 16.421], [7.482, 2.98, 19.308], [2.276, 0.508, 22.587], [9.04, 0.315, 20.399], [0.495, 7.762, 17.055], [6.804, 0.309, 17.56], [2.279, 4.503, 24.172], [3.89, 8.378, 19.355], [5.781, 3.036, 22.777], [10.439, 5.831, 16.81], [4.03, 5.795, 24.538], [0.527, 1.918, 23.07], [4.044, 8.603, 24.599], [7.84, 7.893, 19.068], [0.426, 1.124, 20.664], [5.782, 4.505, 24.166], [7.537, 8.604, 24.597], [5.788, 8.288, 22.775], [5.73, 5.756, 20.493], [7.498, 1.659, 20.971], [9.28, 5.764, 22.591], [2.446, 5.491, 20.529], [9.558, 9.07, 19.465], [9.29, 9.756, 24.168], [9.291, 8.286, 22.784], [4.185, 4.61, 19.947], [3.915, 8.153, 17.269], [4.059, 6.997, 21.01], [0.542, 8.601, 24.604], [4.004, 1.784, 20.941], [2.383, 0.727, 20.189], [0.694, 7.914, 19.046], [7.533, 1.92, 23.066], [5.79, 9.753, 24.167], [9.02, 4.39, 16.856], [2.417, 6.785, 19.02], [5.785, 0.511, 22.585], [7.528, 5.797, 24.544], [7.537, 7.171, 23.071], [4.034, 0.545, 24.54], [2.279, 3.032, 22.787], [9.286, 0.511, 22.58], [2.274, 5.76, 22.589], [9.072, 3.652, 13.766], [3.951, 9.749, 20.819], [7.317, 4.501, 20.568], [8.5, 1.132, 18.593], [0.532, 5.793, 24.549], [2.289, 9.754, 24.172], [5.696, 7.212, 18.988], [9.28, 3.038, 22.779], [6.617, 3.94, 17.687], [7.267, 4.997, 15.139], [9.675, 3.362, 11.231], [0.051, 10.493, 10.367], [3.843, 3.575, 17.188], [0.079, 2.334, 17.433], [5.953, 9.923, 10.453], [5.296, 8.224, 15.017], [0.88, 4.333, 20.602], [8.514, 2.356, 12.438], [8.104, 0.798, 15.898], [2.41, 1.518, 18.387], [3.034, 2.473, 14.604], [1.347, 4.604, 17.054], [3.2, 10.39, 16.105], [6.988, 1.922, 13.608], [5.531, 7.382, 16.777], [1.963, 9.574, 13.55], [10.044, 8.654, 13.969]]}, "structure_after_r2SCAN": {"cell_angstrom": [10.5, 10.5, 30.0], "elements": "Si O Si O O O O O O Si O O Si O O O Si O O O Si O O O Si O O O O O Si O Si Si Si Si Si Si O O O O O Si Si O O O Si O O Si O Si Si O O Si O Si O O O O Si O O O O O Si O O O O Hf O O O O Hf O O Hf O Hf Hf O O O O O Hf O Hf O Hf O Hf Hf Hf O Hf O Hf O Hf O Hf O O Hf O O Hf O Hf O O O O O O Hf Hf Hf Hf O O O O Hf O O O O O O O O O Hf O O O O O Ba Ba Ba Ba O O Nb O O O O Ba O Nb O Ba", "tags": "1101011001111011100000001111101011110001110010010010100110011011100100011222211212221212111121121112121222112221121122111211122112222222111122121111111111111111111", "positions_angstrom": [[7.19, 4.984, 16.439], [5.754, 5.16, 11.879], [9.562, 9.841, 6.683], [6.039, 7.768, 12.314], [8.583, 8.67, 6.075], [9.477, 0.952, 12.649], [6.747, 8.865, 17.012], [3.155, 3.699, 8.238], [9.185, 4.072, 5.978], [5.527, 8.838, 13.407], [2.59, 9.712, 10.7], [0.117, 7.983, 11.648], [8.231, 7.71, 9.667], [2.905, 9.26, 7.971], [4.438, 8.097, 9.71], [5.53, 3.399, 9.935], [2.97, 8.58, 9.508], [1.441, 1.63, 7.674], [7.373, 2.01, 6.158], [2.531, 6.176, 7.688], [7.741, 3.559, 6.609], [5.068, 5.57, 7.968], [2.299, 7.861, 5.747], [6.284, 1.317, 8.429], [2.797, 10.126, 12.307], [1.296, 2.919, 9.962], [9.688, 7.084, 9.35], [1.368, 3.49, 12.503], [2.679, 1.229, 12.118], [8.574, 0.166, 7.7], [6.758, 6.402, 11.818], [7.752, 3.458, 8.265], [6.746, 0.759, 14.524], [6.816, 2.636, 9.344], [4.684, 4.302, 11.033], [2.72, 2.652, 12.941], [7.122, 0.737, 7.173], [2.515, 6.272, 6.07], [0.587, 4.054, 7.694], [5.421, 0.73, 15.498], [8.086, 6.123, 12.683], [3.689, 5.255, 10.148], [2.121, 0.061, 5.77], [1.067, 1.28, 6.105], [8.466, 5.258, 14.007], [4.037, 5.784, 5.594], [10.129, 0.573, 5.77], [1.704, 7.588, 9.613], [3.575, 5.255, 8.522], [0.416, 9.106, 7.195], [3.927, 3.427, 12.125], [7.108, 8.424, 6.774], [6.993, 6.436, 17.151], [5.492, 5.781, 6.407], [1.964, 9.177, 6.645], [8.284, 9.098, 10.457], [6.787, 9.843, 13.632], [1.657, 3.068, 8.41], [7.347, 8.009, 8.333], [0.616, 3.886, 11.134], [7.277, 6.58, 10.324], [6.373, 9.893, 6.614], [4.368, 9.725, 12.666], [0.742, 5.445, 10.773], [0.435, 7.009, 10.443], [0.985, 2.749, 5.396], [1.237, 5.369, 5.522], [7.566, 1.938, 10.59], [6.233, 7.219, 6.141], [6.572, 4.59, 6.081], [0.334, 4.105, 6.093], [9.679, 6.136, 14.63], [8.927, 3.677, 18.988], [1.83, 8.383, 22.426], [0.067, 3.449, 24.241], [3.579, 7.269, 22.713], [5.325, 5.862, 22.227], [1.597, 9.521, 18.846], [5.522, 1.772, 18.445], [7.084, 0.642, 24.178], [5.09, 0.547, 20.059], [3.575, 3.453, 24.24], [0.074, 0.64, 24.184], [3.573, 2.018, 22.715], [9.21, 6.504, 18.49], [0.079, 7.266, 22.72], [9.14, 5.287, 20.165], [7.071, 3.452, 24.237], [6.772, 9.798, 19.624], [4.587, 10.056, 18.193], [0.114, 7.022, 20.588], [7.139, 7.081, 20.52], [8.822, 4.602, 23.814], [4.64, 5.728, 16.091], [7.074, 3.045, 18.951], [1.818, 0.606, 22.23], [8.607, 0.401, 20.07], [0.104, 7.905, 16.722], [6.46, 0.31, 17.28], [1.821, 4.601, 23.815], [3.448, 8.449, 18.992], [5.323, 3.134, 22.42], [10.222, 5.902, 16.586], [3.572, 5.893, 24.181], [0.069, 2.015, 22.712], [3.586, 8.701, 24.241], [7.434, 7.952, 18.731], [-0.022, 1.208, 20.31], [5.324, 4.603, 23.809], [7.079, 8.702, 24.239], [5.33, 8.386, 22.418], [5.275, 5.851, 20.159], [7.046, 1.74, 20.619], [8.822, 5.862, 22.234], [1.99, 5.58, 20.174], [9.118, 9.157, 19.161], [8.832, 9.854, 23.81], [8.833, 8.384, 22.426], [3.744, 4.712, 19.594], [3.484, 8.121, 16.92], [3.584, 7.084, 20.653], [0.084, 8.698, 24.247], [3.565, 1.874, 20.577], [1.94, 0.806, 19.861], [0.262, 8.054, 18.721], [7.075, 2.018, 22.708], [5.332, 9.851, 23.81], [8.75, 4.533, 16.5], [1.942, 6.881, 18.675], [5.327, 0.609, 22.227], [7.07, 5.894, 24.186], [7.079, 7.269, 22.714], [3.576, 0.642, 24.183], [1.82, 3.13, 22.429], [8.828, 0.608, 22.223], [1.816, 5.858, 22.231], [8.891, 3.729, 13.664], [3.518, 9.831, 20.452], [6.841, 4.592, 20.164], [8.119, 1.232, 18.277], [0.073, 5.891, 24.191], [1.831, 9.851, 23.815], [5.251, 7.312, 18.679], [8.821, 3.136, 22.421], [6.35, 3.849, 17.198], [7.047, 5.23, 14.825], [9.58, 3.421, 11.136], [-0.067, 10.46, 10.386], [3.54, 3.556, 16.957], [-0.306, 2.38, 17.068], [5.902, 9.946, 10.391], [5.044, 8.185, 14.751], [0.42, 4.438, 20.294], [8.462, 2.376, 12.369], [7.897, 0.743, 15.649], [1.995, 1.592, 18.07], [2.841, 2.425, 14.504], [1.071, 4.625, 16.859], [2.904, 10.47, 15.905], [6.843, 1.897, 13.368], [5.127, 7.358, 16.511], [1.818, 9.627, 13.447], [9.884, 8.7, 13.918]]}, "run_times": ["melt and quench of 2 cells with the learned potential PET-MAD, 64 runs (163 atoms): 2,901 to 10,385 s each on 4 vCPUs (AMD EPYC, Intel Xeon).", "r²SCAN relaxation, 127 runs (163 atoms): 127 to 1,508 s each on 16 vCPUs (AMD EPYC, Intel Xeon).", "HSE06 single point, 4 runs (163 atoms): 476 to 915 s each on 16 vCPUs (AMD EPYC, Intel Xeon)."]}